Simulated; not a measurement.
{"formula": "Pd3RhTe6", "space_group": "R3", "property": "Bader charges", "method": {"name": "r²SCAN, with Bader's analysis of the density", "program": "our DFT code", "known_error": "In our tests on over 100 crystals, our DFT code's and VASP's mean charges of an element differed by 0.01 e in the median, and by about 0.3 e at most, in perchlorates, where our DFT code's match a calculation with all the electrons."}, "notes": ["A Bader charge is not an oxidation state: in a salt it's usually smaller, and in an alloy it also counts how the atoms share the space.", "Our own script averages the atoms' charges, and gives any maximum of the density on a bond between two like atoms of a non-metal or metalloid to those atoms.", "Electrons between the atoms, as in an electride, count as an atom's unless the density has a maximum there.", "The values leave out spin–orbit coupling."], "structure": {"cell": {"a": 6.941, "c": 17.623}, "sites": [["Pd", "3a", 0, 0, 0], ["Pd", "3a", 0, 0, 0.1968], ["Pd", "3a", 0, 0, 0.4969], ["Rh", "3a", 0, 0, 0.6954], ["Te", "9b", 0.0014, 0.6999, 0.5981], ["Te", "9b", 0.0277, 0.3545, 0.7629]], "relaxed_in": "r²SCAN", "starting_structure": "a calculated one from the Alexandria database"}, "values": {"mean_charges_e": {"Pd": -0.13, "Rh": -0.17, "Te": 0.09}, "mean_basin_volumes_Å3": {"Pd": 18.6, "Rh": 18.2, "Te": 28.5}}, "ground_state": {"method": "r²SCAN", "program": "our DFT code", "energy_above_hull_meV_per_atom": 65, "magnetic_order": "none"}, "run_times": {"this_property": ["Our DFT code, r²SCAN single point with Bader charges (10 atoms, 7×7×7 k-mesh): 63 s on 4 vCPUs (Intel Xeon)."]}}